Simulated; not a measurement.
{"material": "amorphous Hf₆₁Zr₃₀Sc₉ oxynitride with 18% N", "family": "amorphous high-κ oxides", "design": {"base": "Hf", "second": "Zr", "second_percent": 30, "third": "Sc", "third_percent": 9, "fourth": null, "fourth_percent": 0, "nitrogen": 18}, "nominal_atomic_percent": {"Hf": 21.84, "N": 11.56, "O": 52.65, "Sc": 3.22, "Zr": 10.74}, "method": "One cell of this glass, which learned potentials quenched from the melt and DFT then relaxed. One cell's values scatter about the glass's. Springs kept the hot anions from pairing. So fast a quench leaves more disorder than a real glass has, and the composition may really crystallise or unmix. VASP then calculated the cells in r²SCAN+rVV10 at one k-point, without spin. A cell counts as relaxed if no force is over 0.15 eV/Å. A learned potential proposes how the ions follow a strain or a field, and directions in which it slides are pinned. That can leave one cell's modulus a fifth too high. The moduli are Voigt's averages, an upper bound. Neighbours are counted within 1.32 times the cation's usual distance to its three nearest anions, and their means are over the cations. The mean bond length averages each kind of bond's median. The formation energy is from the elements' crystals and molecules, whose runs had their own cutoff and k-meshes, with no correction. The electrons' responses are plain r²SCAN's. The spectrum is of independent electrons on a finer mesh, with the empty bands raised by HSE06's shift. Tauc's line is fitted where α is 30,000 to 200,000 per cm, and no gap is given where it ends well below the cells' lowest transitions. The index is at 633 nm, from ε∞ in a finite field, with that spectrum's dispersion.", "check_against_measurements": {"summary": "Against measurements on dense films and bulk glasses of oxides and oxynitrides, this method's mean error, and its root-mean-square error in a change, were: density 1% low and 5% (45 cases); Young's modulus 18% low and 21% (29 cases); index 1% high and 3% (34 cases); dielectric constant κ 3% low and 37% (76 cases); Tauc gap 13% low and 23% (31 cases, and 1 with no value). Over amorphous materials of all sorts, they were 1% high and 2% for 50 bond lengths, and 1% high and 13% for 53 coordination numbers. No formation energy or thermal conductivity was compared.", "properties": {"density": {"bar": "met", "least_change_taken_as_resolved": "12%"}, "Young's modulus": {"bar": "missed, with an error in a change of 21% (23% among films), against a bar of 11% and 64% for predicting no change", "least_change_taken_as_resolved": "26%"}, "refractive index": {"bar": "missed, with an error in a change of 4.1% among films, against a bar of 3.5% and 19% for predicting no change", "least_change_taken_as_resolved": "7%"}, "dielectric constant κ": {"bar": "missed, with an error in a change of 37% (45% among films), against a bar of 15% and 90% for predicting no change", "least_change_taken_as_resolved": "57%"}, "Tauc gap": {"bar": "missed, with an error in a change of 23%, against a bar of 9% and 39% for predicting no change", "least_change_taken_as_resolved": "26%"}, "mean bond length": {"bar": "missed, with an error in a change of 2.7% among films, against a bar of 2% and 22% for predicting no change", "least_change_taken_as_resolved": "4%"}, "mean coordination number": {"bar": "missed, with an error in a change of 13% (15% among films), against a bar of 10% and 69% for predicting no change", "least_change_taken_as_resolved": "17%"}}}, "known_limit": "In the comparison with measurements, five of nine films with much La or Zr had a calculated κ of 1.6 to 1.8 times the measured one, though two of LaLuO₃ had a third too little. So a rise in κ that comes from adding either may not be real.", "atoms_in_the_cell": {"Hf": 21, "N": 11, "O": 50, "Sc": 3, "Zr": 10}, "density_g_per_cm3": 7.883, "youngs_modulus_gpa": 132.413, "mean_coordination": 6.088, "mean_bond_length_angstrom": 2.125, "formation_energy_ev_per_atom": -3.296, "bulk_modulus_gpa": 118.022, "shear_modulus_gpa": 50.424, "failures": [], "structure_from_the_learned_potential": {"cubic_cell_side_angstrom": 10.668, "positions_angstrom": {"Hf": [[1.057, 8.213, 1.635], [5.077, 8.006, 6.548], [8.517, 2.532, 8.036], [1.867, 5.221, 5.557], [0.199, 5.187, 2.528], [9.507, 7.918, 9.015], [4.664, 9.245, 9.531], [7.792, 3.49, 2.759], [5.214, 2.17, 1.447], [3.893, 0.824, 6.464], [8.11, 4.751, 10.454], [7.026, 0.446, 4.677], [9.368, 7.703, 5.826], [4.888, 3.235, 4.56], [10.079, 3.106, 4.972], [7.37, 10.096, 7.804], [0.759, 10.466, 9.558], [0.107, 2.697, 0.249], [7.728, 0.524, 0.2], [2.018, 8.94, 6.663], [2.261, 2.282, 2.917]], "N": [[2.096, 5.482, 7.744], [10.139, 7.081, 2.226], [0.695, 3.646, 6.493], [1.624, 1.837, 9.829], [8.868, 6.498, 7.553], [3.455, 1.082, 1.75], [1.926, 0.318, 7.177], [9.838, 3.666, 9.242], [5.548, 0.397, 0.275], [9.066, 9.141, 7.375], [10.642, 8.909, 0.069]], "O": [[6.175, 2.189, 3.228], [7.231, 4.098, 8.731], [2.892, 7.204, 5.705], [5.305, 7.432, 4.588], [1.103, 3.849, 3.995], [4.345, 3.255, 0.004], [5.63, 1.774, 5.762], [3.942, 3.556, 2.685], [3.796, 4.484, 5.681], [9.307, 4.535, 3.702], [9.527, 4.135, 1.225], [8.795, 9.967, 4.598], [0.371, 1.878, 2.192], [7.417, 1.145, 8.96], [0.19, 1.249, 4.85], [6.56, 4.448, 4.291], [4.778, 8.414, 0.574], [2.154, 6.648, 0.732], [7.09, 7.868, 2.271], [1.877, 6.101, 3.477], [0.189, 6.347, 9.4], [0.118, 6.243, 5.801], [7.794, 6.733, 5.046], [2.774, 10.108, 10.044], [3.221, 1.864, 4.691], [8.393, 6.713, 10.41], [8.569, 1.93, 3.868], [3.844, 5.641, 9.761], [7.399, 2.478, 0.927], [6.089, 8.54, 8.28], [6.398, 9.67, 6.055], [8.051, 9.341, 9.939], [0.665, 9.752, 2.804], [8.458, 10.253, 1.856], [0.399, 8.947, 5.57], [7.017, 5.012, 1.6], [0.926, 8.595, 8.372], [4.571, 6.087, 2.451], [3.492, 2.596, 7.884], [8.162, 1.015, 6.511], [3.813, 9.59, 5.835], [5.491, 6.053, 7.108], [5.777, 10.253, 3.384], [9.83, 0.96, 10.59], [1.639, 4.011, 1.327], [3.529, 8.136, 8.151], [8.702, 3.798, 6.429], [10.257, 1.131, 8.027], [2.96, 8.766, 2.612], [4.724, 0.313, 8.3]], "Sc": [[7.381, 5.41, 6.676], [4.027, 4.74, 7.88], [10.069, 0.004, 6.267]], "Zr": [[2.154, 6.851, 9.264], [10.48, 5.15, 7.779], [3.649, 1.433, 9.777], [1.366, 2.242, 7.762], [9.947, 0.31, 3.127], [3.473, 5.054, 1.014], [4.527, 9.93, 1.915], [8.683, 8.216, 1.226], [6.544, 6.385, 3.345], [3.474, 7.264, 3.721]]}}, "structure_relaxed_by_dft": {"cubic_cell_side_angstrom": 10.659, "positions_angstrom": {"Hf": [[1.048, 8.196, 1.663], [5.057, 7.994, 6.538], [8.49, 2.535, 8.033], [1.861, 5.224, 5.558], [0.19, 5.168, 2.533], [9.459, 7.92, 8.976], [4.684, 9.229, 9.536], [7.812, 3.497, 2.765], [5.221, 2.15, 1.476], [3.941, 0.789, 6.433], [8.092, 4.714, 10.43], [7.035, 0.491, 4.673], [9.363, 7.721, 5.775], [4.885, 3.252, 4.563], [10.099, 3.089, 4.976], [7.336, 10.104, 7.783], [0.789, 10.453, 9.565], [0.12, 2.699, 0.251], [7.739, 0.52, 0.201], [2.017, 8.93, 6.679], [2.259, 2.244, 2.947]], "N": [[2.091, 5.464, 7.744], [10.101, 7.065, 2.228], [0.701, 3.652, 6.5], [1.645, 1.851, 9.82], [8.831, 6.508, 7.492], [3.461, 1.061, 1.771], [1.955, 0.316, 7.171], [9.781, 3.698, 9.273], [5.534, 0.379, 0.269], [9.032, 9.139, 7.339], [10.642, 8.903, 0.098]], "O": [[6.184, 2.223, 3.253], [7.186, 4.022, 8.757], [2.899, 7.19, 5.734], [5.293, 7.441, 4.577], [1.121, 3.844, 4.0], [4.352, 3.232, 0.024], [5.649, 1.811, 5.773], [3.93, 3.532, 2.695], [3.788, 4.492, 5.678], [9.312, 4.529, 3.727], [9.492, 4.104, 1.258], [8.793, 9.96, 4.596], [0.372, 1.87, 2.196], [7.422, 1.129, 8.962], [0.214, 1.239, 4.834], [6.572, 4.476, 4.351], [4.755, 8.361, 0.571], [2.123, 6.617, 0.739], [7.045, 7.89, 2.245], [1.835, 6.126, 3.483], [0.169, 6.368, 9.356], [0.112, 6.239, 5.779], [7.791, 6.766, 4.97], [2.794, 10.11, 10.024], [3.24, 1.852, 4.712], [8.362, 6.684, 10.379], [8.569, 1.924, 3.87], [3.82, 5.611, 9.748], [7.392, 2.451, 0.944], [6.09, 8.523, 8.257], [6.342, 9.725, 6.044], [8.047, 9.328, 9.922], [0.699, 9.741, 2.852], [8.452, 10.229, 1.85], [0.406, 8.948, 5.576], [6.996, 5.001, 1.628], [0.895, 8.632, 8.373], [4.537, 6.081, 2.467], [3.527, 2.592, 7.873], [8.162, 1.02, 6.502], [3.791, 9.56, 5.8], [5.508, 6.042, 7.07], [5.77, 10.293, 3.385], [9.831, 0.964, 10.584], [1.625, 3.999, 1.328], [3.517, 8.13, 8.15], [8.721, 3.804, 6.435], [10.259, 1.175, 8.004], [2.967, 8.747, 2.595], [4.753, 0.298, 8.28]], "Sc": [[7.373, 5.407, 6.509], [4.049, 4.744, 7.867], [10.074, 0.006, 6.275]], "Zr": [[2.141, 6.837, 9.26], [10.432, 5.156, 7.76], [3.684, 1.444, 9.752], [1.413, 2.241, 7.747], [9.943, 0.293, 3.108], [3.463, 5.036, 1.015], [4.538, 9.896, 1.918], [8.656, 8.186, 1.201], [6.512, 6.387, 3.308], [3.452, 7.269, 3.746]]}}, "run_times": ["melt and quench on the learned potential PET-MAD-S 1.6 (with VASP's single points, to correct its pressure), 6 runs (95 to 100 atoms): 3,369 to 8,551 s each on 4 vCPUs (AMD EPYC, Intel Xeon).", "r²SCAN+rVV10 relaxation in VASP, 6 runs (95 to 100 atoms): 381 to 1,180 s each on 16 vCPUs (AMD EPYC).", "r²SCAN response to a field in VASP, 4 runs (98 to 100 atoms): 956 to 2,885 s each on 16 vCPUs (AMD EPYC, Intel Xeon).", "r²SCAN+rVV10 force constants in VASP, 4 runs (98 to 100 atoms): 697 to 1,283 s each on 16 vCPUs (AMD EPYC).", "r²SCAN+rVV10 elastic constants in VASP, 6 runs (95 to 100 atoms): 963 to 1,458 s each on 16 vCPUs (AMD EPYC, Intel Xeon).", "HSE06 levels in VASP, 4 runs (98 to 100 atoms): 152 to 361 s each on 16 vCPUs (AMD EPYC, Intel Xeon).", "r²SCAN optical spectrum in VASP, 4 runs (98 to 100 atoms): 570 to 1,070 s each on 16 vCPUs (AMD EPYC, Intel Xeon)."]}